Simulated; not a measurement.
{"formula": "Ca3In2Al", "space_group": "Cmmm", "property": "relaxed structure and formation energy", "method": {"name": "r²SCAN", "program": "dft", "known_error": "On alloys and other crystals with few anions or none in our tests, it missed measured formation enthalpies by 0.05 eV per atom and volumes by 1.5% on average. Its competing phases and elements may have used any of our builds. Put on one zero, their energies agreed within 0.13 meV per atom in nine of ten, but about one magnetic run in fifty ended in another state."}, "notes": ["A learned potential took the relaxation's first steps, and DFT finished it. No distortion of lower symmetry was looked for, except any that an order of spins or orbitals brings, so the crystal may be unstable against one.", "The hull is built from a list of measured and predicted phases of these elements, in the same method. Most of those were relaxed by a learned potential and then loosely by DFT, which in a few left the potential's cell as it was.", "The states at the Fermi level are averaged over about 0.1 eV.", "A label such as Ca1 counts that element's sites, in the structure's order.", "The formation energy is relative to fcc Ca, tetragonal In and fcc Al.", "Our list of phases has no other structure of this formula, so none was compared."], "structure": {"cell": {"a": 5.369, "b": 16.104, "c": 3.802}, "sites": [["Ca", "2a", 0, 0, 0], ["Ca", "4i", 0, 0.3361, 0], ["In", "4j", 0, 0.1663, 0.5], ["Al", "2c", 0.5, 0, 0.5]], "relaxed_in": "r²SCAN", "before_relaxation": {"source": "a calculated one from the Alexandria database", "space_group": "Cmmm", "cell": {"a": 5.38, "b": 16.175, "c": 3.81}, "sites": [["Ca", "2a", 0, 0, 0], ["Ca", "4i", 0, 0.3373, 0], ["In", "4j", 0, 0.167, 0.5], ["Al", "2c", 0.5, 0, 0.5]]}}, "values": {"formation_energy_eV_per_atom": -0.45, "energy_above_hull_meV_per_atom": 50, "cohesive_energy_eV_per_atom": 2.89, "band_gap_eV": 0.0, "states_at_fermi_level_per_eV_per_atom": 0.43, "unenhanced_sommerfeld_coefficient_mJ_per_K2_per_mol_of_atoms": 1.01, "density_g_per_cm3": 3.81, "volume_Å3_per_atom": 27.39, "magnetic_order": "none", "dimensions_of_bonding": 3, "is_polar": false, "nearest_neighbours_Å": {"Ca–Al": 3.25, "Ca–In": 3.28}, "neighbours": {"Ca1": "4 In at 3.28 Å, 4 Al at 3.29 Å and 6 Ca (4 at 3.76 and 2 at 3.80 Å)", "Ca2": "2 Al at 3.25 Å, 6 In (4 at 3.29 and 2 at 3.33 Å) and 6 Ca (2 at 3.76, 2 at 3.80 and 2 at 3.86 Å)", "In": "8 Ca (2 at 3.28, 4 at 3.29 and 2 at 3.33 Å)", "Al": "8 Ca (4 at 3.25 and 4 at 3.29 Å) [cube]"}, "shortest_distances_of_other_pairs_Å": {"In–Al": 3.79, "In–In": 3.8, "Al–Al": 3.8}, "lowest_mixture_of_other_formulas": [{"formula": "CaIn", "space_group": "I4/mmm", "share_of_atoms": 0.5, "formation_energy_eV_per_atom": -0.586, "structure_is_from": "the Materials Project"}, {"formula": "CaAl2", "space_group": "Fd-3m", "share_of_atoms": 0.25, "formation_energy_eV_per_atom": -0.363, "structure_is_from": "the Materials Project"}, {"formula": "Ca2In", "space_group": "Pnma", "share_of_atoms": 0.25, "formation_energy_eV_per_atom": -0.468, "structure_is_from": "the Materials Project"}], "energy_above_that_mixture_meV_per_atom": 50}, "notes_on_the_results": {"notes": ["No moments survive from a start with parallel spins."]}, "run_times": {"relaxation_and_ground_state": ["The learned potential PET-MAD, first guess at the structure, which DFT may not use (6 atoms): 15 s on 4 vCPUs (AMD EPYC).", "r²SCAN single point, 4 runs (6 atoms): from 7 s (48 k-points, spin-polarised) to 17 s (224 k-points, spin-polarised, light settings) on 4 vCPUs, summing to 47 s.", "r²SCAN relaxation (6 atoms, 240 k-points, 4 steps): 23 s on 4 vCPUs (Intel Xeon).", "r²SCAN relaxation (6 atoms, 486 k-points, 5 steps): 8 s on 16 vCPUs (AMD EPYC).", "r²SCAN single point with band energies (6 atoms, 270 k-points, bands at 215 k-points): 9 s on 16 vCPUs (AMD EPYC).", "Together these used 10 vCPU-minutes."]}}